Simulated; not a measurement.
{"formula": "Ti2V3Co", "space_group": "R-3m", "property": "Bader charges", "method": {"name": "r²SCAN, with Bader's analysis of the density", "program": "our DFT code", "known_error": "In our tests on over 100 crystals, our DFT code's and VASP's mean charges of an element differed by 0.01 e in the median, and by about 0.3 e at most, in perchlorates, where our DFT code's match a calculation with all the electrons."}, "notes": ["A Bader charge is not an oxidation state: in a salt it's usually smaller, and in an alloy it also counts how the atoms share the space.", "Our own script averages the atoms' charges, and gives any maximum of the density on a bond between two like atoms of a non-metal or metalloid to those atoms.", "Electrons between the atoms, as in an electride, count as an atom's unless the density has a maximum there.", "The remaining notes are on the crystal's structure and ground state.", "r²SCAN puts the magnetic metals Cr, Fe and Co too low in energy beside many of their compounds, so one that has been made can seem unstable, most of all where that element is among its competing phases."], "structure": {"cell": {"a": 4.955, "c": 11.865}, "sites": [["Ti", "6c", 0, 0, 0.3745], ["V", "9d", 0.5, 0, 0.5], ["Co", "3a", 0, 0, 0]], "relaxed_in": "r²SCAN", "starting_structure": "a guess, made by putting other elements into a known structure and scaling its cell"}, "values": {"mean_charges_e": {"Ti": 1.16, "V": -0.17, "Co": -1.81}, "mean_basin_volumes_Å3": {"Ti": 11.3, "V": 14.4, "Co": 18.3}}, "ground_state": {"method": "r²SCAN", "program": "our DFT code", "energy_above_hull_meV_per_atom": 19, "magnetic_order": "none"}, "run_times": {"this_property": ["Our DFT code, r²SCAN single point with Bader charges (6 atoms, 10×10×10 k-mesh): 19 s on 4 vCPUs (AMD EPYC)."]}}